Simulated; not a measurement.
{"formula": "MgSiN2", "space_group": "Pna2_1", "property": "relaxed structure and formation energy", "method": {"name": "r²SCAN", "program": "dft", "known_error": "On compounds other than oxides and halides in our tests, it missed measured formation enthalpies by 0.06 eV per atom and volumes by 1.6% on average. Its competing phases and elements may have used one too. Put on one zero, their energies agreed within 0.13 meV per atom in nine of ten, but about one magnetic run in fifty ended in another state."}, "notes": ["A learned potential took the relaxation's first steps, and DFT finished it. No distortion of lower symmetry was looked for, except any that an order of spins or orbitals brings, so the crystal may be unstable against one.", "The hull is built from a list of measured and predicted phases of these elements, in the same method. Most of those were relaxed by a learned potential and then loosely by DFT, which in a few left the potential's cell as it was.", "A label such as N1 counts that element's sites, in the structure's order.", "The formation energy is relative to hcp Mg, diamond Si and N₂ molecules.", "The gap in r²SCAN is typically 20 to 30% too narrow, by our tests."], "values": {"formation_energy_eV_per_atom": -1.369, "energy_above_hull_meV_per_atom": 0, "cohesive_energy_eV_per_atom": 5.36, "band_gap_eV": 4.76, "gap_is_direct": false, "least_direct_gap_eV": 5.18, "density_g_per_cm3": 3.15, "volume_Å3_per_atom": 10.6, "magnetic_order": "none", "dimensions_of_bonding": 3, "is_polar": true, "nearest_neighbours_Å": {"Si–N": 1.73, "Mg–N": 2.07}, "neighbours": {"Mg": "4 N (2 at 2.07, 1 at 2.10 and 1 at 2.12 Å) [MgN₄ tetrahedron, angles 106 to 122°]", "Si": "4 N (1 at 1.73, 1 at 1.74 and 2 at 1.76 Å) [SiN₄ tetrahedron]", "N1": "2 Si at 1.73 and 1.74 Å (123° apart) and 2 Mg at 2.07 Å", "N2": "2 Si at 1.76 Å (123° apart) and 2 Mg at 2.10 and 2.12 Å"}, "shortest_distances_of_other_pairs_Å": {"Mg–Si": 3.02, "Si–Si": 3.06, "Mg–Mg": 3.09}, "lowest_mixture_of_other_formulas": [{"formula": "Mg5Si2N6", "space_group": "C2/m", "share_of_atoms": 0.65, "formation_energy_eV_per_atom": -1.085, "structure_is_by_analogy": true}, {"formula": "Si3N4", "space_group": "P6_3/m", "share_of_atoms": 0.35, "formation_energy_eV_per_atom": -1.283, "structure_is_from": "the Materials Project"}], "energy_above_that_mixture_meV_per_atom": -215}, "measured": ["The measured least direct gap is 6.35 eV, at an unstated temperature, from a Tauc plot of transmittance, on a film (Hu et al., arXiv:2504.00875, 2025).", "The measured optical gap is 5.77 eV, fitted as an indirect gap, at an unstated temperature, from a Tauc plot of transmittance, on a film, taken here to be of the form with space group Pna2_1 (Hu et al., arXiv:2504.00875, 2025).", "The measured bulk modulus is 184 GPa, on a polycrystal (quoted by Råsander and Moram, arXiv:1804.06924, 2018).", "The measured isotropic shear modulus is 113 GPa, on a polycrystal (quoted by Råsander and Moram, arXiv:1804.06924, 2018).", "The measured isotropic Young's modulus is 281 GPa, on a polycrystal (quoted by Råsander and Moram, arXiv:1804.06924, 2018).", "The measured isotropic Poisson's ratio is 0.246, on a polycrystal (quoted by Råsander and Moram, arXiv:1804.06924, 2018).", "The measured longitudinal speed of sound is 10.33 km/s, on a polycrystal (quoted by Råsander and Moram, arXiv:1804.06924, 2018).", "The measured transverse speed of sound is 5.99 km/s, on a polycrystal (quoted by Råsander and Moram, arXiv:1804.06924, 2018).", "The measured Debye temperature is 900 K, on a polycrystal (quoted by Råsander and Moram, arXiv:1804.06924, 2018).", "The measured heat capacity is 15.43 J/(K·mol of atoms), at 300 K, by adiabatic calorimetry (Bruls et al., Journal of Physical Chemistry B, 1998).", "The measured linear thermal expansion is 3.82 × 10⁻⁶/K, at 300 K, by dilatometry (quoted by Råsander and Moram, arXiv:1710.07090, 2017).", "The measured thermal conductivity of the lattice is 23 W/(m K), the highest measured value, at 300 K, on a polycrystal (assessed by Bruls et al., Journal of the European Ceramic Society, 2005).", "The measured static permittivity is 9.5, the lower end of a range up to 10, by dielectric measurements, on a dense polycrystal (Lences et al., 2005).", "Measured: band gap 5.6 eV (wurtzite-type superstructure, orthorhombic, powder, X-ray absorption and emission spectroscopy).", "Measured: band gap 5.6 eV (X-ray emission and absorption).", "Measured: density 3.12 g/cm³ (X-ray density, X-ray powder diffraction).", "Measured on MgSiN2 (Pna21): smallest direct gap 6.35 eV (film, optical transmittance)."], "structure": {"cell": {"a": 5.272, "b": 6.453, "c": 4.985}, "sites": [["Mg", "4a", 0.0846, 0.1228, 0], ["Si", "4a", 0.0701, 0.6254, 0.0124], ["N", "4a", 0.0484, 0.5953, 0.3594], ["N", "4a", 0.1094, 0.1557, 0.4229]], "relaxed_in": "r²SCAN", "before_relaxation": {"source": "a calculated one from the Materials Project", "space_group": "Pna2_1", "cell": {"a": 5.269, "b": 6.461, "c": 4.985}, "sites": [["Mg", "4a", 0.0833, 0.123, 0], ["Si", "4a", 0.07, 0.6255, 0.0132], ["N", "4a", 0.0484, 0.5949, 0.36], ["N", "4a", 0.1095, 0.156, 0.4239]]}}, "notes_on_the_results": {"notes": ["Through its 4 N, Mg shares corners with 4 Mg (Mg–N–Mg 94 to 97°) and 8 Si. Through its 4 N, Si shares corners with 8 Mg and 4 Si (Si–N–Si 123°).", "Learned potentials relaxed some other structures of this formula and put them higher, and DFT didn't calculate them, so one may still be lower. The nearest are in space groups I-42d, P2_1/c and R-3m, and are estimated to lie about 35, 125 and 290 meV per atom higher.", "The relaxed crystal is itself among the listed phases, one from the Materials Project, and the Materials Project or the COD lists a sample in its space group.", "No moments survive from a start with parallel spins.", "The band gap is indirect, from the zone-boundary point k = (0, 0.5, 0.5) to Γ. The least direct gap lies at Γ. Here k is in the reciprocal axes of the conventional cell."]}, "run_times": {"relaxation_and_ground_state": ["r²SCAN single point, 2 runs (16 atoms): 9 s (72 k-points, spin-polarised) and 10 s (240 k-points) on 4 vCPUs (AMD EPYC).", "r²SCAN relaxation (16 atoms, 72 k-points, 5 steps): 9 s on 4 vCPUs (AMD EPYC).", "r²SCAN single point with band energies (16 atoms, 72 k-points, bands at 93 k-points): 6 s on 16 vCPUs (AMD EPYC).", "r²SCAN single point with band energies (16 atoms, 72 k-points, bands at 15 k-points): 9 s on 4 vCPUs (AMD EPYC).", "Together these used 4.1 vCPU-minutes."]}}